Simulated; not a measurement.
{"formula": "BaAgZnGa2", "space_group": "I-4m2", "property": "Bader charges", "method": {"name": "r²SCAN, with Bader's analysis of the density", "program": "our DFT code", "known_error": "In our tests on over 100 crystals, our DFT code's and VASP's mean charges of an element differed by 0.01 e in the median, and by about 0.3 e at most, in perchlorates, where our DFT code's match a calculation with all the electrons."}, "notes": ["A Bader charge is not an oxidation state: in a salt it's usually smaller, and in an alloy it also counts how the atoms share the space.", "Our own script averages the atoms' charges, and gives any maximum of the density on a bond between two like atoms of a non-metal or metalloid to those atoms.", "Electrons between the atoms, as in an electride, count as an atom's unless the density has a maximum there."], "structure": {"cell": {"a": 4.67, "c": 10.404}, "sites": [["Ba", "2a", 0, 0, 0], ["Ag", "2c", 0, 0.5, 0.25], ["Zn", "2d", 0, 0.5, 0.75], ["Ga", "4e", 0, 0, 0.3751]], "relaxed_in": "r²SCAN", "starting_structure": "a calculated one from the Alexandria database"}, "values": {"mean_charges_e": {"Ba": 1.24, "Ag": -0.48, "Zn": -0.14, "Ga": -0.31}, "mean_basin_volumes_Å3": {"Ba": 26.3, "Ag": 23.3, "Zn": 19.6, "Ga": 22.1}}, "ground_state": {"method": "r²SCAN", "program": "our DFT code", "energy_above_hull_meV_per_atom": 39, "magnetic_order": "none"}, "run_times": {"this_property": ["Our DFT code, r²SCAN single point with Bader charges (5 atoms, 864 k-points): 28 s on 4 vCPUs (AMD EPYC)."]}}